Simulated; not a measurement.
{"series": "on several surfaces: Pd(hfac)₂ binds at X–H and loses hfac as Hhfac", "what_changes": "the surface", "about": "These values are gathered from the members' own records, and the series may have further members that aren't given here. A pair of members is compared in the methods that have both. The methods disagree on it if two put it in opposite orders, each by more than any stated margin, and it's otherwise too close to tell if one is within that margin. Signs are counted likewise. A percentage is null where the mean size is within the margin. Agreement between methods doesn't show that they're right.", "quantities": [{"quantity": "the adsorption energy, in eV", "methods_and_checks": [{"for": ["Si(100)-(2×1), with one H on each dimer atom"], "about": "Plane-wave PAW DFT on slabs in VASP 6.6.1, with no zero-point terms. A learned potential proposed the structures, r²SCAN+rVV10 converged them, and any other method is a single point on those. This sort of step hasn't been checked against measurements. Where 17 of our saddles' energies from the gas were set against experiments, mostly for small molecules on silicon and metals, r²SCAN+rVV10 was off by 0.38 eV on average (70% of their mean size), and too low in 16. On the same structures the error was 0.30 eV (55%) in rev-vdW-DF2, 0.28 eV (51%) in RPBE. These checks, and any counts of repeated searches, are from calculations in our DFT code, another code. On our DFT code's structures for 81 cases, VASP's barriers and energies differed from that code's by a mean 0.016 eV in r²SCAN+rVV10 (1.4% of their mean size), by 0.009 eV or less in HSE06-D3(BJ) and RPBE (under 1%), and by 0.031 eV in rev-vdW-DF2 (3%). In the 38 quickest of 64 cases that were repeated whole, r²SCAN+rVV10's values differed by a median 0.013 eV (1%). But three of those searches ended with another path or site, and had values up to fourfold, or 1.5 eV, apart. RPBE has no dispersion term, so can put a state that dispersion binds, as it does a large adsorbed molecule, far too high. The methods' agreement is therefore also counted without it."}, {"for": ["hydroxylated α-Al₂O₃(0001), with 15.3 bridging OH per nm²", "α-cristobalite SiO₂(101) with 4.9 single silanols per nm²", "β-Si₃N₄(0001) with 6.0 NH₂ and 6.0 NH per nm²"], "about": "Plane-wave PAW DFT on slabs in VASP 6.6.1, with no zero-point terms. A learned potential proposed the structures, r²SCAN+rVV10 converged them, and any other method is a single point on those. This sort of step missed our check against measurements. Against 4 measured apparent activation energies, of silanes with silica's OH and of water with Al–CH₃, with zero-point terms added, r²SCAN+rVV10 was off by 0.27 eV on average (31% of their mean size), and too low in 2. On the same structures the error was 0.26 eV (30%) in HSE06-D3(BJ), 0.28 eV (33%) in rev-vdW-DF2, 0.48 eV (56%) in RPBE. Of 5 differences over 0.3 eV between those cases, r²SCAN+rVV10 had the right sign in 3, and was off by 0.45 eV (55%) on average. One reference was measured in supercritical CO₂, and one is our slope through two measured rates. No barrier of a metal precursor, or on a nitride, was checked. As a rough test of energies, one molecule's ligand exchanges in r²SCAN+rVV10 released this share of a whole cycle's measured heat, which includes the film's condensation: 72% for Al₂O₃. These checks, and any counts of repeated searches, are from calculations in our DFT code, another code. On our DFT code's structures for 81 cases, VASP's barriers and energies differed from that code's by a mean 0.016 eV in r²SCAN+rVV10 (1.4% of their mean size), by 0.009 eV or less in HSE06-D3(BJ) and RPBE (under 1%), and by 0.031 eV in rev-vdW-DF2 (3%). In the 38 quickest of 64 cases that were repeated whole, r²SCAN+rVV10's values differed by a median 0.013 eV (1%). But three of those searches ended with another path or site, and had values up to fourfold, or 1.5 eV, apart. RPBE has no dispersion term, so can put a state that dispersion binds, as it does a large adsorbed molecule, far too high. The methods' agreement is therefore also counted without it."}], "members": [{"member": "Si(100)-(2×1), with one H on each dimer atom", "note": "Its own record lists a doubt.", "r²SCAN+rVV10": -0.88, "HSE06-D3(BJ)": -0.8, "rev-vdW-DF2": -0.77, "RPBE": 0.64}, {"member": "hydroxylated α-Al₂O₃(0001), with 15.3 bridging OH per nm²", "note": "Its own record lists a doubt. Its largest rise ends at a product far above its lowest.", "r²SCAN+rVV10": -1.78, "HSE06-D3(BJ)": -1.59, "rev-vdW-DF2": -1.41, "RPBE": 0.97}, {"member": "α-cristobalite SiO₂(101) with 4.9 single silanols per nm²", "r²SCAN+rVV10": -1.29, "HSE06-D3(BJ)": -1.09, "rev-vdW-DF2": -1.02, "RPBE": 0.68}, {"member": "β-Si₃N₄(0001) with 6.0 NH₂ and 6.0 NH per nm²", "note": "Its own record lists a doubt. Its path starts with one bond already parted, for which no saddle was located. Its largest rise ends at a product far above its lowest.", "r²SCAN+rVV10": -1.17, "HSE06-D3(BJ)": -0.97, "rev-vdW-DF2": -0.92, "RPBE": 0.63}], "agreement": {"margin": 0.03, "all methods but RPBE": {"on_each_member's_sign": {"agree": 4, "disagree": 0}, "on_each_pair's_order": {"agree": 6, "disagree": 0}}, "all methods": {"on_each_member's_sign": {"agree": 0, "disagree": 4}, "on_each_pair's_order": {"agree": 0, "disagree": 5, "too_close_to_tell": 1}}, "HSE06-D3(BJ) against r²SCAN+rVV10": {"on_each_member's_sign": {"agree": 4, "disagree": 0}, "on_each_pair's_order": {"agree": 6, "disagree": 0}, "mean_difference": 0.167, "mean_absolute_difference_as_percent_of_the_mean_size": 13.1, "mean_absolute_difference_in_changes_between_members_as_percent_of_their_mean_size": 13.1}, "rev-vdW-DF2 against r²SCAN+rVV10": {"on_each_member's_sign": {"agree": 4, "disagree": 0}, "on_each_pair's_order": {"agree": 6, "disagree": 0}, "mean_difference": 0.25, "mean_absolute_difference_as_percent_of_the_mean_size": 19.5, "mean_absolute_difference_in_changes_between_members_as_percent_of_their_mean_size": 28.4}, "RPBE against r²SCAN+rVV10": {"on_each_member's_sign": {"agree": 0, "disagree": 4}, "on_each_pair's_order": {"agree": 0, "disagree": 5, "too_close_to_tell": 1}, "mean_difference": 2.01, "mean_absolute_difference_as_percent_of_the_mean_size": 157.0, "mean_absolute_difference_in_changes_between_members_as_percent_of_their_mean_size": 136.9}}}, {"quantity": "the reaction energy, in eV", "methods_and_checks": [{"for": ["Si(100)-(2×1), with one H on each dimer atom"], "about": "Plane-wave PAW DFT on slabs in VASP 6.6.1, with no zero-point terms. A learned potential proposed the structures, r²SCAN+rVV10 converged them, and any other method is a single point on those. This sort of step hasn't been checked against measurements. Where 17 of our saddles' energies from the gas were set against experiments, mostly for small molecules on silicon and metals, r²SCAN+rVV10 was off by 0.38 eV on average (70% of their mean size), and too low in 16. On the same structures the error was 0.30 eV (55%) in rev-vdW-DF2, 0.28 eV (51%) in RPBE. These checks, and any counts of repeated searches, are from calculations in our DFT code, another code. On our DFT code's structures for 81 cases, VASP's barriers and energies differed from that code's by a mean 0.016 eV in r²SCAN+rVV10 (1.4% of their mean size), by 0.009 eV or less in HSE06-D3(BJ) and RPBE (under 1%), and by 0.031 eV in rev-vdW-DF2 (3%). In the 38 quickest of 64 cases that were repeated whole, r²SCAN+rVV10's values differed by a median 0.013 eV (1%). But three of those searches ended with another path or site, and had values up to fourfold, or 1.5 eV, apart. RPBE has no dispersion term, so can put a state that dispersion binds, as it does a large adsorbed molecule, far too high. The methods' agreement is therefore also counted without it."}, {"for": ["hydroxylated α-Al₂O₃(0001), with 15.3 bridging OH per nm²", "α-cristobalite SiO₂(101) with 4.9 single silanols per nm²", "β-Si₃N₄(0001) with 6.0 NH₂ and 6.0 NH per nm²"], "about": "Plane-wave PAW DFT on slabs in VASP 6.6.1, with no zero-point terms. A learned potential proposed the structures, r²SCAN+rVV10 converged them, and any other method is a single point on those. This sort of step missed our check against measurements. Against 4 measured apparent activation energies, of silanes with silica's OH and of water with Al–CH₃, with zero-point terms added, r²SCAN+rVV10 was off by 0.27 eV on average (31% of their mean size), and too low in 2. On the same structures the error was 0.26 eV (30%) in HSE06-D3(BJ), 0.28 eV (33%) in rev-vdW-DF2, 0.48 eV (56%) in RPBE. Of 5 differences over 0.3 eV between those cases, r²SCAN+rVV10 had the right sign in 3, and was off by 0.45 eV (55%) on average. One reference was measured in supercritical CO₂, and one is our slope through two measured rates. No barrier of a metal precursor, or on a nitride, was checked. As a rough test of energies, one molecule's ligand exchanges in r²SCAN+rVV10 released this share of a whole cycle's measured heat, which includes the film's condensation: 72% for Al₂O₃. These checks, and any counts of repeated searches, are from calculations in our DFT code, another code. On our DFT code's structures for 81 cases, VASP's barriers and energies differed from that code's by a mean 0.016 eV in r²SCAN+rVV10 (1.4% of their mean size), by 0.009 eV or less in HSE06-D3(BJ) and RPBE (under 1%), and by 0.031 eV in rev-vdW-DF2 (3%). In the 38 quickest of 64 cases that were repeated whole, r²SCAN+rVV10's values differed by a median 0.013 eV (1%). But three of those searches ended with another path or site, and had values up to fourfold, or 1.5 eV, apart. RPBE has no dispersion term, so can put a state that dispersion binds, as it does a large adsorbed molecule, far too high. The methods' agreement is therefore also counted without it."}], "members": [{"member": "Si(100)-(2×1), with one H on each dimer atom", "note": "Its own record lists a doubt. In HSE06-D3(BJ) another of its products lies lower.", "r²SCAN+rVV10": -0.46, "HSE06-D3(BJ)": -0.67, "rev-vdW-DF2": -0.54, "RPBE": 0.04}, {"member": "hydroxylated α-Al₂O₃(0001), with 15.3 bridging OH per nm²", "note": "Its own record lists a doubt. Its largest rise ends at a product far above its lowest.", "r²SCAN+rVV10": 0.28, "HSE06-D3(BJ)": 0.12, "rev-vdW-DF2": 0.28, "RPBE": 0.76}, {"member": "α-cristobalite SiO₂(101) with 4.9 single silanols per nm²", "r²SCAN+rVV10": 0.45, "HSE06-D3(BJ)": 0.4, "rev-vdW-DF2": 0.53, "RPBE": 1.18}, {"member": "β-Si₃N₄(0001) with 6.0 NH₂ and 6.0 NH per nm²", "note": "Its own record lists a doubt. Its largest rise ends at a product far above its lowest.", "r²SCAN+rVV10": -0.56, "HSE06-D3(BJ)": -0.76, "rev-vdW-DF2": -0.53, "RPBE": 0.32}], "agreement": {"margin": 0.03, "all methods but RPBE": {"on_each_member's_sign": {"agree": 4, "disagree": 0}, "on_each_pair's_order": {"agree": 5, "disagree": 0, "too_close_to_tell": 1}}, "all methods": {"on_each_member's_sign": {"agree": 2, "disagree": 2}, "on_each_pair's_order": {"agree": 5, "disagree": 1}}, "HSE06-D3(BJ) against r²SCAN+rVV10": {"on_each_member's_sign": {"agree": 4, "disagree": 0}, "on_each_pair's_order": {"agree": 6, "disagree": 0}, "mean_difference": -0.155, "mean_absolute_difference_as_percent_of_the_mean_size": 35.4, "mean_absolute_difference_in_changes_between_members_as_percent_of_their_mean_size": 13.8}, "rev-vdW-DF2 against r²SCAN+rVV10": {"on_each_member's_sign": {"agree": 4, "disagree": 0}, "on_each_pair's_order": {"agree": 5, "disagree": 0, "too_close_to_tell": 1}, "mean_difference": 0.0075, "mean_absolute_difference_as_percent_of_the_mean_size": 10.9, "mean_absolute_difference_in_changes_between_members_as_percent_of_their_mean_size": 13.5}, "RPBE against r²SCAN+rVV10": {"on_each_member's_sign": {"agree": 2, "disagree": 2}, "on_each_pair's_order": {"agree": 5, "disagree": 1}, "mean_difference": 0.647, "mean_absolute_difference_as_percent_of_the_mean_size": 148.0, "mean_absolute_difference_in_changes_between_members_as_percent_of_their_mean_size": 37.9}}}]}